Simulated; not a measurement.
{"formula": "BaAg2Au2", "space_group": "I4/mmm", "property": "plasma frequency and Fermi velocity", "method": {"name": "r²SCAN", "program": "The DFT code and BoltzTraP2 26.3.1", "known_error": "In our tests on 28 metals, its plasma frequencies missed the measured ones by 13% in the median and were mostly too high, most of all in the magnets Fe and FeSn, at 1.7 and 2.6 times the measured."}, "notes": ["BoltzTraP2 interpolated the bands from 161 irreducible k-points. The sums over the Fermi surface are at 300 K, without spin–orbit coupling. The plasma frequency is Drude's, unscreened. All electrons are taken to have one mean free path λ, which isn't calculated. Correlations that make electrons heavier are left out."], "values": {"plasma_frequency_eV": 4.59, "rms_fermi_velocity_1e5_m_per_s": 7.6, "resistivity_times_mean_free_path_1e-16_ohm_m2": 19.3, "lowest_plasma_frequency_eV": 4.4, "highest_plasma_frequency_eV": 4.93, "resistivity_times_mean_free_path_along_best_axis_1e-16_ohm_m2": 16.6, "resistivity_times_mean_free_path_along_worst_axis_1e-16_ohm_m2": 21.0}, "structure": {"cell": {"a": 4.421, "c": 12.396}, "sites": [["Ba", "2a", 0, 0, 0], ["Ag", "4d", 0, 0.5, 0.25], ["Au", "4e", 0, 0, 0.39]], "relaxed_in": "r²SCAN", "starting_structure": "a calculated one from the Open Quantum Materials Database"}, "ground_state": {"method": "r²SCAN", "program": "dft", "energy_above_hull_meV_per_atom": 70, "magnetic_order": "none"}, "notes_on_the_results": {"notes": ["The plasma frequency is 4.40 eV in the ab plane and 4.93 along c, with a root mean square of 4.59. On their own k-mesh, these sums have 0.34 states per eV and atom at the Fermi level.", "The resistivity times λ is 21.0 × 10⁻¹⁶ Ω m² in the ab plane and 16.6 along c, with a harmonic mean of 19.3."]}, "run_times": {"this_property": ["r²SCAN single point with band energies, 3 runs (5 atoms, 400 k-points): from 16 s (bands at 87 k-points) to 22 s (bands at 320 k-points) on 4 vCPUs (AMD EPYC), summing to 58 s.", "BoltzTraP2, band interpolation and Boltzmann transport, 2 runs (5 atoms, 4 bands): 10 s (161 irreducible k-points) and 12 s (87 irreducible k-points) on 4 vCPUs (AMD EPYC).", "Together these used 5.3 vCPU-minutes."]}}